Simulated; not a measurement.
{"title": "AlCl₃(g) → AlCl₂* + Cl*, at two bonded surface atoms (bare In and bare N) on InN(10-10)", "sort": "dissociative adsorption", "process": "epitaxy on InN from the vapour, or its doping, pretreatment or contamination", "equation": "AlCl₃(g) → AlCl₂* + Cl*", "surface": "InN(10-10): the unreconstructed m-plane. It is clean. The site is two bonded surface atoms (In and N), which are bare. In the equation, * marks a group on the surface.", "molecules": ["aluminium trichloride"], "series": [{"series": "dissociative adsorption, as the crystal changes (reaction: AlCl₃(g) → AlCl₂* + Cl*; face: (10-10); cover of the other sites: none; site: two bonded surface atoms)", "what_changes": "the crystal", "here": "InN, at two bonded surface atoms (bare In and bare N)"}, {"series": "dissociative adsorption, as the reaction changes (crystal: InN; face: (10-10); cover of the other sites: none; at two bonded surface atoms (bare In and bare N))", "what_changes": "the reaction", "here": "AlCl₃(g) → AlCl₂* + Cl*"}, {"series": "dissociative adsorption, as the face changes (reaction: AlCl₃(g) → AlCl₂* + Cl*; crystal: InN; cover of the other sites: none)", "what_changes": "the face", "here": "(10-10), at two bonded surface atoms (bare In and bare N)"}, {"series": "dissociative adsorption, as the site changes (reaction: AlCl₃(g) → AlCl₂* + Cl*; crystal: InN; face: (10-10); cover of the other sites: none)", "what_changes": "the site", "here": "at two bonded surface atoms (bare In and bare N)"}], "method": {"slab": "The slab has 6 atomic layers, and was built at the bulk's r²SCAN+rVV10 lattice constants. Its lowest two layers are held, as is the underside's ending of H. The top's reconstruction and cover were chosen, and weren't tested against others. For this record DFT relaxed all but the 48 held atoms of the slab's 112 (In₄₈N₄₈H₁₆), in a periodic cell of 14.15 by 11.41 Å at 90° (1.61 nm²) that is 25 Å high.", "dft": "Plane-wave PAW DFT in our DFT code, with a cutoff of 510 eV (around which the plane waves fade out), a 2×2 mesh of k-points shifted from Γ by 0.5 and 0.5 of a step, Gaussian smearing of 0.02 eV and a dipole correction. Each gas is one molecule in a box, at the same cutoff. Structures were converged on r²SCAN+rVV10's own forces, to 0.03 eV/Å unless a doubt says otherwise, by our optimiser, in which a learned potential only chooses the next point. Each energy is then a single point with a search for lower electronic states, magnetic ones included. The values in HSE06-D3(BJ), rev-vdW-DF2 and RPBE are such single points on r²SCAN+rVV10's structures, and not those methods' own minima or saddles. RPBE has no dispersion term, so can put a state that dispersion binds, as it does a large adsorbed molecule, far too high.", "search": "Paths were searched with the potential PET-MAD (PET-MAD-S 1.6, learned from r²SCAN without spin), with D3(BJ) added. From 2 choices of reacting atoms it relaxed 101 poses with the bonds half made, tried to climb from 17 of them to saddles, and drove the bonds from 10 other starts, and found 17 paths, repeats included. The choices were of these sorts: AlCl₂ goes to the In atom and Cl to the N atom; AlCl₂ goes to the N atom and Cl to the In atom. One of the lowest paths was then tried in DFT. Each saddle has a negative curvature in DFT, and was followed down on both sides. A lower path, or another reaction altogether, may exist. Any barrier between the gas and the path's start wasn't searched for in DFT.", "zero_point_terms": "They are harmonic, from the vibrations of 10 atoms at and around the reacting bonds, with all the others held. Each is for r²SCAN+rVV10's own states, and needn't suit a method whose value is between others.", "warnings": "The optimiser's points go through the program's interface for dynamics, which can warn of a trajectory's energy whenever the search jumps to an unrelated structure. A real change of electronic state at a given structure shows against its single point, and is then listed as a doubt."}, "known_errors": ["This sort of step missed our check against measurements. Against 3 measured activation energies of hydrides' and HCl's sticking on Si(001) and Ge(001), with zero-point terms added and the lowest of our mechanisms for each, r²SCAN+rVV10 was off by 0.33 eV on average (98% of their mean size), and too low in each. On the same structures the error was 0.26 eV (77%) in HSE06-D3(BJ), 0.21 eV (62%) in rev-vdW-DF2, 0.19 eV (57%) in RPBE. An apparent activation energy of sticking is only a rough measure of the saddle's energy from the gas.", "In 94 random steps of this kind, a second search with two to four times the tries found a path more than 0.1 eV lower, or one with no barrier, in 6, where barriers averaged 1.0 eV. Six slower ones hadn't ended, and neither search can find a mechanism that wasn't among its routes.", "On our structures, mostly of non-metals, VASP's single points repeated 133 of r²SCAN+rVV10's barriers to 0.008 eV on average (1% of their mean size), and 159 reaction energies to 0.012 eV (1%). A finer k-mesh moved such values by under 0.01 eV on average (under 1%), and by 0.17 eV at most.", "Energies are electronic ones, extrapolated to no smearing, with no zero-point, thermal or entropy terms and no spin–orbit coupling. They hold for this slab and coverage, and the slab's size wasn't varied for this case."], "doubts": ["Some of these results are doubtful; see the notes after them."], "reacting_bonds": {"site_and_mechanism": "AlCl₂ goes to the N atom and Cl to the In atom", "bonds_to_form": ["Al113–N6", "Cl114–In2"], "bonds_to_break": ["Al113–Cl114"]}, "outcome": "One saddle was found on the path.", "values": [{"quantity": "barrier", "definition": "The energy of the saddle less that of the path's start.", "eV": {"r²SCAN+rVV10": 0.53, "HSE06-D3(BJ)": 0.61, "rev-vdW-DF2": 0.49, "RPBE": 0.46}, "agreement": "The slab's 3 methods with dispersion span 0.12 eV, or 23% of r²SCAN+rVV10's value.", "zero_point_term_to_add_eV": {"r²SCAN+rVV10": -0.01}}, {"quantity": "saddle's energy from the gas", "definition": "The energy of the saddle less that of the reactants apart. It's negative where the saddle lies below the gas's level.", "eV": {"r²SCAN+rVV10": -3.29, "HSE06-D3(BJ)": -3.46, "rev-vdW-DF2": -2.87, "RPBE": -1.93}, "agreement": "The slab's 3 methods with dispersion agree on the sign, and span 0.59 eV, or 18% of r²SCAN+rVV10's value. RPBE, without dispersion, has the same sign as r²SCAN+rVV10.", "zero_point_term_to_add_eV": {"r²SCAN+rVV10": 0.03}}, {"quantity": "reverse barrier", "definition": "The energy of the saddle less that of the path's end.", "eV": {"r²SCAN+rVV10": 0.9, "HSE06-D3(BJ)": 0.89, "rev-vdW-DF2": 0.83, "RPBE": 0.78}, "agreement": "The slab's 3 methods with dispersion span 0.07 eV, or 8% of r²SCAN+rVV10's value.", "zero_point_term_to_add_eV": {"r²SCAN+rVV10": 0.0}}, {"quantity": "adsorption energy", "definition": "The energy of the path's start less that of the reactants apart. It's negative where the gas binds, before it reacts. Only places near the reacting sites were searched.", "eV": {"r²SCAN+rVV10": -3.82, "HSE06-D3(BJ)": -4.07, "rev-vdW-DF2": -3.36, "RPBE": -2.39}, "agreement": "The slab's 3 methods with dispersion agree on the sign, and span 0.71 eV, or 19% of r²SCAN+rVV10's value. RPBE, without dispersion, has the same sign as r²SCAN+rVV10.", "zero_point_term_to_add_eV": {"r²SCAN+rVV10": 0.04}}, {"quantity": "reaction energy", "definition": "The energy of the path's end less that of the reactants apart. It's negative where the step releases energy. The product is the minimum in which this path ends, and may not be the lowest.", "eV": {"r²SCAN+rVV10": -4.19, "HSE06-D3(BJ)": -4.35, "rev-vdW-DF2": -3.7, "RPBE": -2.71}, "agreement": "The slab's 3 methods with dispersion agree on the sign, and span 0.65 eV, or 16% of r²SCAN+rVV10's value. RPBE, without dispersion, has the same sign as r²SCAN+rVV10.", "zero_point_term_to_add_eV": {"r²SCAN+rVV10": 0.03}}], "rate_constants": {"about": "log₁₀ of rates in s⁻¹ over one saddle at one site, by harmonic transition-state theory. Each takes its method's energies, and r²SCAN+rVV10's quantum vibrations of the atoms that the zero-point terms cover, with those under 50 cm⁻¹ raised to that. The spread is that of the methods with dispersion. It isn't the whole error, since tunnelling, other paths, anharmonic motion and the other atoms' entropy are left out. None is given where a barrier is too low for the theory, or from a molecule that the method binds by under 3kT. They haven't been checked against measurements, and aren't rates of growth or etching.", "tables": [{"of": "From the path's start over the saddle. The molecule can desorb instead, so this doesn't rank gases by how readily they react.", "rates": [{"celsius": 400, "log10_per_second": {"r²SCAN+rVV10": 8.8, "HSE06-D3(BJ)": 8.2, "rev-vdW-DF2": 9.1, "RPBE": 9.4}, "spread_in_decades": 0.9}, {"celsius": 550, "log10_per_second": {"r²SCAN+rVV10": 9.5, "HSE06-D3(BJ)": 9.0, "rev-vdW-DF2": 9.8, "RPBE": 10.0}, "spread_in_decades": 0.8}, {"celsius": 700, "log10_per_second": {"r²SCAN+rVV10": 10.0, "HSE06-D3(BJ)": 9.6, "rev-vdW-DF2": 10.2, "RPBE": 10.4}, "spread_in_decades": 0.6}]}, {"of": "Backwards from the path's end over the saddle.", "rates": [{"celsius": 400, "log10_per_second": {"r²SCAN+rVV10": 6.0, "HSE06-D3(BJ)": 6.1, "rev-vdW-DF2": 6.5, "RPBE": 6.9}, "spread_in_decades": 0.5}, {"celsius": 550, "log10_per_second": {"r²SCAN+rVV10": 7.2, "HSE06-D3(BJ)": 7.3, "rev-vdW-DF2": 7.7, "RPBE": 8.0}, "spread_in_decades": 0.5}, {"celsius": 700, "log10_per_second": {"r²SCAN+rVV10": 8.1, "HSE06-D3(BJ)": 8.2, "rev-vdW-DF2": 8.5, "RPBE": 8.7}, "spread_in_decades": 0.4}]}]}, "notes": ["The first search's path had its top at -3.29 eV from the reactants apart in r²SCAN+rVV10, and a saddle at which none of the step's bonds was clearly changing. So the search was repeated from another seed. That gave a path whose saddles and end reach -3.29 eV, and whose last energy, with any further reactions, is -4.19 eV. It was less sound or not clearly better, so this record gives the first. The first's last energy is -4.19 eV."], "states": {"about": "All of these are r²SCAN+rVV10's, unless a key names another method. An atom's number is its place in the cell, and a bonded neighbour is any atom within about 1.3 times the sum of the covalent radii, which at a saddle can be a mere contact. Energies count from the surface before the step, with any arriving gas far away. An imaginary wavenumber is from DFT's curvature along a direction that the optimiser's model gave, so its size is a lower limit. A slab's gap and edges are those of the whole thin slab at its k-points, surface states and underside included, so they aren't the material's own. Those points omit Γ, so they can overstate even the slab's gap, and serve only to compare states. Where a molecule has no bound empty level, its LUMO is a state of its box. The dipole is the whole cell's, and is positive where its positive end is on top.", "in_order": [{"state": "the surface before the step", "is": "a minimum", "bonded_neighbours_Å": {"In2": "N6 2.04, N23 2.12, N22 2.12", "N6": "In2 2.04, In27 2.10, In26 2.11"}, "bader_charges_e": {"In2": 1.42, "N6": -1.45}, "gap_eV": {"r²SCAN+rVV10": 1.18, "HSE06-D3(BJ)": 1.8}, "band_edges_from_the_vacuum_eV": {"r²SCAN+rVV10": {"highest_filled": -5.43, "lowest_empty": -4.24}, "HSE06-D3(BJ)": {"highest_filled": -5.75, "lowest_empty": -3.95}}, "dipole_e_Å": 0.51}, {"state": "the arriving gas", "is": "a molecule of AlCl₃", "lengths_Å": {"Al113–Cl114": 2.07}, "bonded_neighbours_Å": {"Al113": "Cl115 2.07, Cl116 2.07, Cl114 2.07", "Cl114": "Al113 2.07"}, "bader_charges_e": {"Al113": 2.44, "Cl114": -0.81}, "homo_lumo_gap_eV": {"r²SCAN+rVV10": 6.51, "HSE06-D3(BJ)": 7.14}}, {"state": "the path's start", "is": "a minimum", "energy_eV": -3.82, "lengths_Å": {"Al113–N6": 1.82, "Cl114–In2": 2.76, "Al113–Cl114": 2.24}, "bonded_neighbours_Å": {"In2": "N22 2.10, N23 2.11, N6 2.14, Cl114 2.76", "N6": "Al113 1.82, In2 2.14, In27 2.15, In26 2.18", "Al113": "N6 1.82, Cl116 2.11, Cl115 2.22, Cl114 2.24", "Cl114": "Al113 2.24, In2 2.76"}, "bader_charges_e": {"In2": 1.55, "N6": -1.83, "Al113": 2.47, "Cl114": -0.78, "sum over the atoms from the gas": 0.06}, "gap_eV": {"r²SCAN+rVV10": 1.16, "HSE06-D3(BJ)": 1.79}, "dipole_e_Å": 0.1, "other_bonds_since_the_reactants": "In10–Cl115 formed"}, {"state": "the saddle", "is": "a saddle", "energy_eV": -3.29, "lengths_Å": {"Al113–N6": 1.77, "Cl114–In2": 2.54, "Al113–Cl114": 3.61}, "angles_deg": {"Cl114–Al113–N6": 73, "Al113–Cl114–In2": 60}, "imaginary_wavenumber_per_cm": 38, "bonded_neighbours_Å": {"In2": "N22 2.11, N23 2.13, N6 2.18, Cl114 2.54", "N6": "Al113 1.77, In2 2.18, In26 2.22, In27 2.22", "Al113": "N6 1.77, Cl116 2.08, Cl115 2.15", "Cl114": "In2 2.54, In1 2.76"}, "bader_charges_e": {"In2": 1.59, "N6": -1.9, "Al113": 2.43, "Cl114": -0.64, "sum over the atoms from the gas": 0.16}, "gap_eV": {"r²SCAN+rVV10": 1.16, "HSE06-D3(BJ)": 1.78}, "dipole_e_Å": 0.27, "other_bonds_since_the_reactants": "In1–Cl114 and In10–Cl115 formed"}, {"state": "the path's end", "is": "a minimum", "energy_eV": -4.19, "lengths_Å": {"Al113–N6": 1.9, "Cl114–In2": 2.56, "Al113–Cl114": 4.46}, "bonded_neighbours_Å": {"In2": "N22 2.14, N23 2.16, N6 2.17, Cl114 2.56", "N6": "Al113 1.90, In2 2.17, In27 2.19, In26 2.26", "Al113": "N6 1.90, N7 1.90, Cl115 2.19, Cl116 2.21", "Cl114": "In2 2.56, In1 2.69"}, "bader_charges_e": {"In2": 1.59, "N6": -1.79, "Al113": 2.47, "Cl114": -0.63, "sum over the atoms from the gas": 0.22}, "gap_eV": {"r²SCAN+rVV10": 1.12, "HSE06-D3(BJ)": 1.77}, "dipole_e_Å": 0.1, "other_bonds_since_the_reactants": "In1–Cl114, In3–Cl116 and N7–Al113 formed"}]}, "structures": {"about": "Positions in Å of the reacting groups and the atoms that hold them, with the vacuum along +z. The slab is periodic in its plane, so two bonded atoms may be printed a cell apart. The minima and saddles are r²SCAN+rVV10's.", "the path's start": "In1 1.78 3.00 14.58; In2 5.26 2.86 14.65; In3 8.84 2.99 14.57; N6 5.35 5.00 14.78; N7 8.86 5.01 14.76; In10 5.27 8.67 14.71; N22 3.52 2.11 13.76; N23 7.05 2.11 13.82; In26 3.52 5.69 13.81; In27 7.13 5.69 13.81; Al113 5.33 5.25 16.59; Cl114 4.26 3.37 17.17; Cl115 4.45 7.26 16.96; Cl116 7.12 5.21 17.70", "the saddle": "In1 1.87 2.95 14.74; In2 5.21 2.76 14.73; In3 8.82 3.02 14.59; N6 5.37 4.94 14.83; N7 8.77 5.06 14.86; In10 5.31 8.72 14.63; N22 3.52 2.12 13.65; N23 7.04 2.14 13.84; In26 3.51 5.65 13.86; In27 7.12 5.68 13.69; Al113 5.92 5.36 16.46; Cl114 3.69 2.55 16.76; Cl115 5.67 7.41 17.09; Cl116 6.78 4.09 17.87", "the path's end": "In1 1.89 2.93 14.77; In2 5.24 2.86 14.80; In3 8.77 2.93 14.63; N6 5.60 5.00 14.89; N7 8.60 5.05 14.80; In10 5.34 8.71 14.59; N22 3.57 2.14 13.68; N23 7.01 2.13 13.80; In26 3.63 5.63 13.99; In27 7.04 5.75 13.42; Al113 7.13 5.18 16.00; Cl114 3.65 2.50 16.77; Cl115 7.22 7.13 16.99; Cl116 7.39 3.33 17.18"}, "notes_on_the_results": {"doubts": ["At the saddle none of the step's own bonds is clearly forming or breaking: each is either well beyond a bond's length or little changed by the unstable mode, in which Al113 moves most. So it's either a very loose saddle or that of another motion on the way, such as a group's turning. Values that rest on it are this path's, and a better path may lie lower."]}, "run_times": ["relaxations with the learned potential PET-MAD and D3(BJ) (112 atoms): 45 s on 8 vCPUs (AMD EPYC).", "search for the step's paths with the learned potential PET-MAD and D3(BJ), 2 runs (116 atoms): 2,792 to 4,195 s each on 16 vCPUs (AMD EPYC).", "r²SCAN+rVV10 relaxation in our DFT code, with the learned potential PET-MAD choosing the steps, 7 runs (112 to 116 atoms): 50 to 197 s each on 16 vCPUs (AMD EPYC).", "r²SCAN+rVV10 single point in our DFT code, with a search for lower electronic states, 13 runs (112 to 116 atoms): 121 to 506 s each on 16 vCPUs (AMD EPYC, AMD EPYC 9755, Intel Xeon, Intel Xeon 6975P-C).", "r²SCAN+rVV10 relaxation of a molecule in our DFT code, with the learned potential PET-MAD choosing the steps (4 atoms): 15 s on 8 vCPUs (AMD EPYC).", "r²SCAN+rVV10 single point of a molecule in our DFT code, with a search for lower electronic states (4 atoms): 17 s on 8 vCPUs (AMD EPYC).", "r²SCAN+rVV10 search for saddles and their ends in our DFT code, with the learned potential PET-MAD choosing the steps, 2 runs (116 atoms): 743 to 875 s each on 16 vCPUs (Intel Xeon).", "rev-vdW-DF2 single point of a molecule in our DFT code, with a search for lower electronic states (4 atoms): 14 s on 8 vCPUs (AMD EPYC).", "RPBE single point of a molecule in our DFT code, with a search for lower electronic states (4 atoms): 5 s on 8 vCPUs (AMD EPYC).", "HSE06-D3(BJ) single point of a molecule in our DFT code, with a search for lower electronic states (4 atoms): 14 s on 8 vCPUs (AMD EPYC).", "rev-vdW-DF2 single point in our DFT code, with a search for lower electronic states (112 atoms): 107 s on 16 vCPUs (AMD EPYC).", "RPBE single point in our DFT code, with a search for lower electronic states (112 atoms): 62 s on 16 vCPUs (AMD EPYC).", "HSE06-D3(BJ) single point in our DFT code, with a search for lower electronic states (112 atoms): 29 s on one H200.", "rev-vdW-DF2 single points on 3 structures in our DFT code, with a search for lower electronic states, 2 runs (116 atoms): 353 to 749 s each on 16 vCPUs (AMD EPYC, AMD EPYC 9755).", "RPBE single points on 3 structures in our DFT code, with a search for lower electronic states, 2 runs (116 atoms): 395 to 618 s each on 16 vCPUs (AMD EPYC, AMD EPYC 9755).", "HSE06-D3(BJ) single points on 3 structures in our DFT code, with a search for lower electronic states, 2 runs (116 atoms): 81 to 82 s each on one H100.", "r²SCAN+rVV10 force constants by finite differences in our DFT code, 7 runs (112 to 116 atoms): 475 to 2,649 s each on 16 vCPUs (AMD EPYC, AMD EPYC 9755, Intel Xeon).", "r²SCAN+rVV10 force constants by finite differences in our DFT code (4 atoms): 72 s on 8 vCPUs (AMD EPYC)."]}